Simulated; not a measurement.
{"property": "hyperfine couplings of a paramagnetic defect, as ESR and ENDOR would see them", "host": "wurtzite GaN", "formula": "GaN", "defect": "Cd on a site of Ga next to an interstitial Li", "symbol": "Cd_Ga–Li_i", "charge": 1, "spin_S": "1/2", "method": "Every coupling is calculated by DFT, and not measured, in the plane-wave PAW program VASP 6.6.1 (a patched build), with the tensors as in Szász, Hornos, Marsman and Gali (Phys. Rev. B 88, 075202). Each is under its method's name: the screened hybrid HSE06; DD-PBE0, an unscreened hybrid with a share of 1/ε∞ = 0.184 of exact exchange (with ε∞ from r²SCAN in our DFT code); the meta-GGA r²SCAN; or the GGA PBEsol. With less exact exchange a trapped carrier tends to spread further. The cell has 156 sites, on r²SCAN's lattice from our DFT code, with the Γ point alone, a cutoff of 435 eV and the PAW files Cd_GW, Ga_d_GW, Li_sv_GW and N. The starting structure and the spin came from an earlier search over sites, shapes and spins, in r²SCAN and HSE06 in our DFT code. HSE06 relaxed it at that spin, aiming at forces under 0.05 eV/Å. Each method was then made self-consistent at that one structure and spin, from HSE06's orbitals. To show the one k-point's error, which is probably smaller in the hybrids, PBEsol was also run on a 2×2×2 Monkhorst–Pack mesh. The contact term includes VASP's perturbative term for the core's polarisation at N, which VASP finds with a GGA's potential in every method. It leaves out the frozen core's polarisation at Cd and Ga. The calculation is scalar-relativistic, with no spin–orbit coupling, and so has no g shift and no orbital term. It has no vibrations either. Nuclear spins, moments and abundances are from EasySpin's table, after Stone (IAEA INDC(NDS)-0658 and 0650).", "lab_check": "For nuclei other than transition-metal guests' own, the method passed its check against 73 measured couplings of 45 centres: HSE06's median error in a coupling's size was 7%, with 65 within 30%. DD-PBE0's was 7%, r²SCAN's 10% and PBEsol's 19%. HSE06's median error in 16 measured quadrupole couplings' sizes was 8%, and 58 of 71 centres had the point group of their source's model. Signs weren't checked, and many of the measured values were read from abstracts or from others' tables. Another 8 measured centres have no finished calculation.", "known_error": "In tests in HSE06 on a few centres, the largest coupling of the atom with the most spin changed by up to 7% in a cell twice as large (5 centres, in SiC, AlN, Si₃N₄ and HfO₂), by up to 3% with a higher cutoff and finer grids (9 centres), and by under 1% when relaxed further (10). In the first two of those tests, weaker couplings changed by up to 11% and 6%. All of those were at the Γ point. For five more centres in smaller cells of InGaZnO₄, In₂O₃ and ZnO, three of them at a mean-value point, the higher cutoff and finer grids changed none by over 4%. In narrower gaps the spin reaches further, and the errors are larger: for Se⁺ in Si, in PBEsol, 512 sites on a mesh changed the nearest Si's coupling by about 20%, and a weaker one by over a factor of two. Each PAW file was tested on a few small radicals or free ions, against all-electron X2C in PySCF in the same functional, with the coupling's operator by our own code. Each isotope below has VASP's error in a for the worst test with s-like spin, and for the worst with pure p or d spin, whose a comes from polarisation alone, where there was such a test. Those errors are percentages of the all-electron HSE06 value, and a positive one lies on the side away from zero. With p or d spin, much of r²SCAN's and PBEsol's difference from HSE06 in a is this error in the core's treatment, so b and the atoms' spins compare the functionals more fairly. The field gradients weren't tested in that way. Quadrupole couplings of B, Zn, Ga, Ge and In may be somewhat off. Searching 61 defects again, with three times the random moves, found a lower state at 7 of their 183 stable charges (4%).", "definitions": "Couplings are for H = S·A·I, with the state's whole spin S, and include the sign of the isotope's magnetic moment. The isotropic part a is the contact term. The axial part b is half of the dipolar principal value of largest size, so an axial tensor has a + 2b along its axis and a − b across it. At g = 2, 28.0 MHz splits a line by 1 mT. Vzz is the electric field gradient's principal value of largest size, and η is |Vxx − Vyy|/|Vzz|. In the methods other than HSE06, b and Vzz are from the principal values whose axes lie nearest to HSE06's. An atom's spin is the net spin, in electrons, of all the space that is nearer to it than to any other atom, so a vacancy's is shared among its neighbours. The parts by angular momentum are those within its PAW sphere, which misses much of a diffuse orbital and can take in some of a neighbour's. Places are in Å from the defect's middle. They and the axes are in the Cartesian frame of the primitive cell below. A small v is a vacancy.", "notes": ["In PBEsol on the mesh a level is partly filled, or a filled one lies above an empty one, so there the state isn't a gapped ground state at this spin.", "The quadrupole coupling of Li may be somewhat too large. "], "structure_in_HSE06": {"in_words": "One Li lies between the sites, with 4 N at 1.97 to 2.56 Å, 5 Ga at 2.34 to 2.41 Å and 1 Cd at 2.40 Å. One Cd lies on a 4-fold site of Ga, with 4 N at 2.10 to 2.21 Å and 1 Li at 2.40 Å. Those two atoms are 2.40 Å apart.", "atoms_as_element_x_y_z_spin": ["Li -0.82 0.47 -0.74 0.00", "Cd 0.82 -0.47 0.74 0.04", "N -1.00 -1.38 -0.12 0.05", "N 0.70 1.56 -0.12 0.05", "N -2.41 1.39 -0.05 0.00", "N 0.75 -0.44 2.84 0.06", "N 2.56 -1.48 -0.12 0.48", "Ga 0.81 1.50 -2.07 0.00", "Ga -0.89 -1.45 -2.07 0.00", "Ga -2.52 1.46 -2.05 0.00", "Ga -2.54 -0.47 0.66 0.00", "Ga -0.86 2.43 0.66 0.00", "N 0.71 -0.41 -2.59 0.02", "N -0.87 2.33 -2.63 0.01", "N -2.46 -0.41 -2.63 0.01"]}, "spin_on_all_atoms_by_element": {"HSE06": {"Cd": 0.04, "Ga": -0.04, "Li": 0.0, "N": 1.0}, "DD-PBE0": {"Cd": 0.04, "Ga": -0.03, "Li": 0.0, "N": 1.0}, "r²SCAN": {"Cd": 0.03, "Ga": -0.04, "Li": 0.0, "N": 1.01}, "PBEsol": {"Cd": 0.03, "Ga": 0.01, "Li": 0.0, "N": 0.97}, "PBEsol on the mesh": {"Cd": 0.03, "Ga": 0.01, "Li": 0.0, "N": 0.95}}, "isotopes": {"¹¹¹Cd": {"I": "1/2", "γ/2π_MHz/T": -9.069, "natural_abundance_percent": 12.8, "tests_on_radicals": {"with s-like spin": {"all_electron_a_in_HSE06_MHz": -3658, "VASP's_error_percent": {"HSE06": -2, "r²SCAN": -4, "PBEsol": 2}}, "VASP's_error_in_b_in_HSE06_percent": 3}}, "⁷Li": {"I": "3/2", "γ/2π_MHz/T": 16.548, "Q_barn": -0.04, "natural_abundance_percent": 92.41, "tests_on_radicals": {"with s-like spin": {"all_electron_a_in_HSE06_MHz": 385, "VASP's_error_percent": {"HSE06": -5, "r²SCAN": -7, "PBEsol": -4}}}}, "⁶⁹Ga": {"I": "3/2", "γ/2π_MHz/T": 10.248, "Q_barn": 0.171, "natural_abundance_percent": 60.108, "tests_on_radicals": {"with s-like spin": {"all_electron_a_in_HSE06_MHz": 1783, "VASP's_error_percent": {"HSE06": -1, "r²SCAN": -3, "PBEsol": 0}}, "with pure p spin": {"all_electron_a_in_HSE06_MHz": -310, "VASP's_error_percent": {"HSE06": 22, "r²SCAN": 31, "PBEsol": 5}}, "VASP's_error_in_b_in_HSE06_percent": -2}}, "¹⁴N": {"I": "1", "γ/2π_MHz/T": 3.078, "Q_barn": 0.02044, "natural_abundance_percent": 99.632, "tests_on_radicals": {"with s-like spin": {"all_electron_a_in_HSE06_MHz": 127, "VASP's_error_percent": {"HSE06": 2, "r²SCAN": 13, "PBEsol": 5}}, "with pure p spin": {"all_electron_a_in_HSE06_MHz": 26.2, "VASP's_error_percent": {"HSE06": 6, "r²SCAN": 67, "PBEsol": 22}}, "VASP's_error_in_b_in_HSE06_percent": 3}}}, "about_the_shells": "No symmetry was imposed on the runs. The approximate point group has those of the crystal's operations that keep the nearby atoms within 0.07 Å (0.2 Å in a flexible network, if its bonds match), and the main spins and their couplings within 15%, in HSE06 or on a mesh if one was run. Spins and tensors are averaged over it, since the supercell and its k-point often have less symmetry than the defect. Where they split like nuclei by more than that, the group found is too low. A shell is the nuclei of one element that lie about as far from the defect's middle and whose principal values match within about 5% of the largest, by symmetry or by chance. Its values are their mean, and its place, neighbours and axis are those of one of them. Only the defect's own atoms, those with the most spin and the most strongly coupled are given, and none that lies nearly as close to the defect's image in the next cell. The values are for one frozen structure, whose spin can be gathered on fewer atoms than ESR finds. A real centre that hops or tunnels between like distortions shows their average, and one on another of the host's sites may differ.", "approximate_point_group": "Cs", "shells": [{"nucleus": "¹¹¹Cd", "count": 1, "role": "the defect's own", "place_Å": "0.82 -0.47 0.74", "from_the_nearest_atom_with_the_most_spin_Å": 2.19, "neighbours": "4 N at 2.10 to 2.21 Å and 1 Li at 2.40 Å", "spin_on_each_atom": {"HSE06": 0.038, "DD-PBE0": 0.035, "r²SCAN": 0.027, "PBEsol": 0.026, "PBEsol on the mesh": 0.032}, "spin_in_its_sphere_in_HSE06": {"s": -0.015, "p": 0.027, "d": 0.036, "f": 0.003}, "isotropic_a_MHz": {"HSE06": 413, "DD-PBE0": 343, "r²SCAN": 223, "PBEsol": 110, "PBEsol on the mesh": 127}, "axial_b_MHz": {"HSE06": -48.7, "DD-PBE0": -42.0, "r²SCAN": -29.5, "PBEsol": -24.3, "PBEsol on the mesh": -26.5}, "principal_values_in_HSE06_MHz": [467, 456, 315], "axis_of_b_in_HSE06": "0.79 -0.46 -0.41"}, {"nucleus": "⁷Li", "count": 1, "role": "the defect's own", "place_Å": "-0.82 0.47 -0.74", "from_the_nearest_atom_with_the_most_spin_Å": 3.95, "neighbours": "3 N at 1.97 Å, 5 Ga at 2.34 to 2.41 Å and 1 Cd at 2.40 Å", "spin_on_each_atom": {"HSE06": 0.0, "DD-PBE0": 0.0, "r²SCAN": -0.001, "PBEsol": 0.0, "PBEsol on the mesh": 0.0}, "isotropic_a_MHz": {"HSE06": -0.26, "DD-PBE0": -0.28, "PBEsol": -0.23, "PBEsol on the mesh": -0.27}, "axial_b_MHz": {"HSE06": 0.27, "DD-PBE0": 0.22, "r²SCAN": 0.14, "PBEsol": 0.1, "PBEsol on the mesh": 0.13}, "principal_values_in_HSE06_MHz": [-0.74, -0.32, 0.28], "axis_of_b_in_HSE06": "0.77 -0.44 0.47", "quadrupole_coupling_eQVzz/h_MHz": {"HSE06": -0.22, "DD-PBE0": -0.22, "r²SCAN": -0.23, "PBEsol": -0.2, "PBEsol on the mesh": -0.2}, "η_in_HSE06": 0.15}, {"nucleus": "⁶⁹Ga", "count": 2, "place_Å": "2.34 -3.25 0.64", "from_the_nearest_atom_with_the_most_spin_Å": 1.94, "neighbours": "4 N at 1.94 Å", "spin_on_each_atom": {"HSE06": -0.006, "DD-PBE0": -0.005, "r²SCAN": -0.003, "PBEsol": 0.0, "PBEsol on the mesh": 0.0}, "spin_in_its_sphere_in_HSE06": {"s": -0.005, "p": -0.009, "d": 0.009}, "isotropic_a_MHz": {"HSE06": -100, "DD-PBE0": -86.9, "r²SCAN": -71.1, "PBEsol": -41.9, "PBEsol on the mesh": -45.1}, "axial_b_MHz": {"HSE06": 2.23, "DD-PBE0": 2.36, "r²SCAN": 2.2, "PBEsol": 2.23, "PBEsol on the mesh": 2.07}, "principal_values_in_HSE06_MHz": [-103, -102, -96.0], "axis_of_b_in_HSE06": "-0.59 0.80 0.09", "quadrupole_coupling_eQVzz/h_MHz": {"HSE06": 11.2, "DD-PBE0": 9.81, "r²SCAN": 7.51, "PBEsol": 6.6, "PBEsol on the mesh": 6.97}, "η_in_HSE06": 0.44}, {"nucleus": "⁶⁹Ga", "count": 1, "place_Å": "2.34 -1.35 -2.04", "from_the_nearest_atom_with_the_most_spin_Å": 1.95, "neighbours": "4 N at 1.94 to 1.95 Å", "spin_on_each_atom": {"HSE06": -0.005, "DD-PBE0": -0.004, "r²SCAN": -0.003, "PBEsol": 0.0, "PBEsol on the mesh": 0.0}, "spin_in_its_sphere_in_HSE06": {"s": -0.005, "p": -0.008, "d": 0.009}, "isotropic_a_MHz": {"HSE06": -83.2, "DD-PBE0": -72.5, "r²SCAN": -61.2, "PBEsol": -35.9, "PBEsol on the mesh": -39.7}, "axial_b_MHz": {"HSE06": 1.67, "DD-PBE0": 1.61, "r²SCAN": 1.44, "PBEsol": 1.52, "PBEsol on the mesh": 1.44}, "principal_values_in_HSE06_MHz": [-85.9, -83.8, -79.9], "axis_of_b_in_HSE06": "0.71 -0.41 0.58", "quadrupole_coupling_eQVzz/h_MHz": {"HSE06": 10.4, "DD-PBE0": 8.91, "r²SCAN": 6.89, "PBEsol": 6.09, "PBEsol on the mesh": 6.55}, "η_in_HSE06": 0.41}, {"nucleus": "¹⁴N", "count": 1, "role": "the one with the most spin in HSE06", "place_Å": "2.56 -1.48 -0.12", "neighbours": "3 Ga at 1.94 to 1.95 Å and 1 Cd at 2.19 Å", "spin_on_each_atom": {"HSE06": 0.483, "DD-PBE0": 0.4, "r²SCAN": 0.276, "PBEsol": 0.197, "PBEsol on the mesh": 0.226}, "spin_in_its_sphere_in_HSE06": {"s": 0.013, "p": 0.332}, "isotropic_a_MHz": {"HSE06": 18.0, "DD-PBE0": 14.0, "r²SCAN": 18.0, "PBEsol": 6.08, "PBEsol on the mesh": 6.92}, "core's_part_of_a_in_HSE06_MHz": -23.9, "axial_b_MHz": {"HSE06": 23.5, "DD-PBE0": 19.6, "r²SCAN": 13.6, "PBEsol": 9.36, "PBEsol on the mesh": 10.3}, "principal_values_in_HSE06_MHz": [65.0, -5.52, -5.48], "axis_of_b_in_HSE06": "0.83 -0.48 -0.29", "quadrupole_coupling_eQVzz/h_MHz": {"HSE06": 3.32, "DD-PBE0": 2.6, "r²SCAN": 1.42, "PBEsol": 0.84, "PBEsol on the mesh": 1.01}, "η_in_HSE06": 0.04}, {"nucleus": "⁶⁹Ga", "count": 2, "place_Å": "-2.54 -0.47 0.66", "from_the_nearest_atom_with_the_most_spin_Å": 5.25, "neighbours": "4 N at 1.92 to 2.00 Å and 1 Li at 2.41 Å", "spin_on_each_atom": {"HSE06": 0.001, "DD-PBE0": 0.002, "r²SCAN": 0.001, "PBEsol": 0.002, "PBEsol on the mesh": 0.002}, "spin_in_its_sphere_in_HSE06": {"s": -0.001, "p": 0.002, "d": 0.003}, "isotropic_a_MHz": {"HSE06": -20.7, "DD-PBE0": -21.2, "r²SCAN": -20.9, "PBEsol": -12.3, "PBEsol on the mesh": -11.9}, "axial_b_MHz": {"HSE06": 2.09, "DD-PBE0": 2.17, "r²SCAN": 1.92, "PBEsol": 1.89, "PBEsol on the mesh": 1.78}, "principal_values_in_HSE06_MHz": [-23.3, -22.3, -16.5], "axis_of_b_in_HSE06": "0.82 -0.43 -0.37", "quadrupole_coupling_eQVzz/h_MHz": {"HSE06": 16.9, "DD-PBE0": 16.7, "r²SCAN": 16.4, "PBEsol": 16.2, "PBEsol on the mesh": 16.2}, "η_in_HSE06": 0.64}, {"nucleus": "⁶⁹Ga", "count": 1, "place_Å": "5.52 -3.18 0.62", "from_the_nearest_atom_with_the_most_spin_Å": 3.49, "neighbours": "4 N at 1.94 to 1.95 Å", "spin_on_each_atom": {"HSE06": -0.003, "DD-PBE0": -0.002, "r²SCAN": -0.002, "PBEsol": -0.001, "PBEsol on the mesh": -0.001}, "spin_in_its_sphere_in_HSE06": {"s": -0.001, "p": -0.002, "d": 0.001}, "isotropic_a_MHz": {"HSE06": -21.0, "DD-PBE0": -21.5, "r²SCAN": -23.5, "PBEsol": -16.5, "PBEsol on the mesh": -16.5}, "axial_b_MHz": {"HSE06": 0.44, "DD-PBE0": 0.5, "r²SCAN": 0.66, "PBEsol": 0.71, "PBEsol on the mesh": 0.55}, "principal_values_in_HSE06_MHz": [-21.4, -21.4, -20.1], "axis_of_b_in_HSE06": "0.87 -0.50 0.00", "quadrupole_coupling_eQVzz/h_MHz": {"HSE06": -2.23, "DD-PBE0": -1.92, "r²SCAN": -1.34, "PBEsol": -1.04, "PBEsol on the mesh": -1.24}, "η_in_HSE06": 0.81}, {"nucleus": "¹⁴N", "count": 2, "place_Å": "3.94 -4.12 -0.03", "from_the_nearest_atom_with_the_most_spin_Å": 2.98, "neighbours": "4 Ga at 1.94 to 1.95 Å", "spin_on_each_atom": {"HSE06": 0.064, "DD-PBE0": 0.062, "r²SCAN": 0.053, "PBEsol": 0.045, "PBEsol on the mesh": 0.048}, "spin_in_its_sphere_in_HSE06": {"s": 0.002, "p": 0.049}, "isotropic_a_MHz": {"HSE06": 2.75, "DD-PBE0": 2.17, "r²SCAN": 3.39, "PBEsol": 1.42, "PBEsol on the mesh": 1.63}, "core's_part_of_a_in_HSE06_MHz": -3.59, "axial_b_MHz": {"HSE06": 3.55, "DD-PBE0": 3.42, "r²SCAN": 2.87, "PBEsol": 2.37, "PBEsol on the mesh": 2.31}, "principal_values_in_HSE06_MHz": [9.86, -0.81, -0.8], "axis_of_b_in_HSE06": "-0.69 0.71 0.14", "quadrupole_coupling_eQVzz/h_MHz": {"HSE06": 0.42, "DD-PBE0": 0.4, "r²SCAN": 0.3, "PBEsol": 0.26, "PBEsol on the mesh": 0.22}, "η_in_HSE06": 0.11}], "agreement_between_methods": {"about": "Each is against HSE06. The overlap is 1 − Σ|s − s′|/Σ(|s| + |s′|) over all atoms, and is 1 where their spins are the same. The counts and the mean are over the shells above that have a principal value of 5 MHz or more in HSE06, and the mean is of the changes' sizes, in the principal value whose axis lies nearest to that of HSE06's largest.", "DD-PBE0": {"overlap_of_the_atoms'_spins": 0.91, "shells_with_the_same_sign_of_a": "7 of 7", "same_strongest_shell": true, "mean_change_in_the_largest_principal_value_percent": 11}, "r²SCAN": {"overlap_of_the_atoms'_spins": 0.75, "shells_with_the_same_sign_of_a": "7 of 7", "same_strongest_shell": true, "mean_change_in_the_largest_principal_value_percent": 22}, "PBEsol": {"overlap_of_the_atoms'_spins": 0.64, "shells_with_the_same_sign_of_a": "7 of 7", "same_strongest_shell": true, "mean_change_in_the_largest_principal_value_percent": 48}}, "host_crystal": {"space_group": "P6_3mc", "primitive_cell_Å": ["3.1839 0.0000 0.0000", "-1.5920 2.7574 0.0000", "0.0000 0.0000 5.1846"], "supercell_matrix": [[3, -1, 1], [-2, -3, 2], [1, -2, -2]], "nearest_image_Å": 12.6}, "run_times": ["a rough start in PBEsol or PBEsol+U, an HSE06 relaxation, and the couplings in HSE06 and then in the three other methods, and in PBEsol on a mesh, in VASP (157 atoms): 13,605 s on 32 vCPUs (AMD EPYC)."]}